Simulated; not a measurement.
{"formula": "Fe3Al13", "space_group": "R3c", "property": "surface energy and work function", "of": {"face": "(1 1 -2 0)", "termination": "half a plane of Al, with 2 Al at 0.84 Å beneath it as cut"}, "method": {"name": "r²SCAN on a slab", "program": "dft", "known_error": "In our r²SCAN tests, work functions were 0.2 eV too low on average and up to 0.7 (37 faces of 16 crystals), and five elements' mean surface energies within 21% of measurement; compounds' are untested."}, "notes": ["The slab has no spin, so any moment that Fe would take up at the face is left out.", "The surface stress is rough: in our test on one face of a metal, it went from 0.8 to 1.9 N/m with the mesh and the thickness.", "The cut leaves half of one plane on each side, and a face that ends in a whole plane can have very different values.", "The cut breaks 34.7 Al–Al (2.67 to 2.86 Å) and 15.8 Fe–Al (2.44 to 3.01 Å) bonds per nm², for the two new faces together.", "The slab is bare and stoichiometric. A learned potential (PET-OMat) chose its cut and starting positions, from which r²SCAN relaxed it. A reconstruction may have been missed, and no other thickness was tried.", "The remaining notes are on the crystal's structure and ground state.", "r²SCAN puts the magnetic metals Cr, Fe and Co too low in energy beside many of their compounds, so one that has been made can seem unstable, most of all where that element is among its competing phases."], "structure": {"cell": {"a": 14.385, "c": 7.644}, "sites": [["Fe", "18b", 0.001, 0.1736, 0], ["Al", "6a", 0, 0, 0.4895], ["Al", "18b", 0.0012, 0.3611, 0.497], ["Al", "18b", 0.0317, 0.1818, 0.3317], ["Al", "18b", 0.1668, 0.3348, 0.0833], ["Al", "18b", 0.1743, 0.0292, 0.6693]], "relaxed_in": "r²SCAN", "starting_structure": "a calculated one from the Open Quantum Materials Database", "slab": {"atoms": 64, "thickness_A": 14.4, "surface_cell": {"a": 7.64, "b": 8.69, "gamma": 72.9}}}, "values": {"surface_energy_J_per_m2": 1.51, "work_function_eV": 4.18, "tensile_surface_stress_averaged_over_directions_N_per_m": 3.1, "outer_atoms_move_out_from_slab_middle_A": {"Al": -0.14}}, "ground_state": {"method": "r²SCAN", "program": "dft", "energy_above_hull_meV_per_atom": 15, "magnetic_order": "none"}, "notes_on_the_results": {"notes": ["Another cut of this face gives 1.62 J/m², as the mean of its two sides.", "Another cut of this face gives 1.54 J/m²."]}, "run_times": {"this_property": ["The learned potential PET-OMat, first guess at the structure, which DFT may not use (32 atoms): 13 s on 4 vCPUs (AMD EPYC).", "The learned potential PET-OMat, screening and relaxations of candidate slabs, 4 runs: from 62 s (at most 112 atoms, 1 face) to 4.9 min (at most 200 atoms, 7 faces) on 16 vCPUs, summing to 10 min.", "r²SCAN relaxation in a fixed cell, 6 runs (cell with vacuum): from 72 s (64 atoms, 25 k-points, 8 steps) to 2.9 min (64 atoms, 25 k-points, 5 steps) on 16 vCPUs, summing to 11 min.", "r²SCAN relaxation in a fixed cell (64 atoms, 25 k-points, cell with vacuum, 5 steps): 7 s on one H100 GPU.", "r²SCAN single point, 2 runs: 6 s (64 atoms, 49 k-points, cell with vacuum) and 7 s (32 atoms, 560 k-points) on one H100 GPU.", "r²SCAN single point, 7 runs: from 64 s (32 atoms, 490 k-points) to 4.7 min (64 atoms, 56 k-points, cell with vacuum) on 16 vCPUs, summing to 16 min.", "r²SCAN single point (32 atoms, 504 k-points): 4.3 min on 4 vCPUs (Intel Xeon 6975P-C).", "Together these used 10 vCPU-hours and 20 s of an H100.", "These runs were for 7 cuts of its faces together."]}}